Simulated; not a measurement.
{"formula": "WO2", "space_group": "P2_1/c", "property": "relaxed structure and ground state", "method": {"name": "rVV10", "program": "VASP 6.6.1", "in_general": "The crystal is relaxed with density functional theory in VASP, a plane-wave PAW code, using rVV10, a nonlocal van der Waals functional, with spin. DFT starts from a learned potential's guess (PET-MAD or PET-OMat) where that lies near the starting structure, and from the starting structure too where the guess goes far. A few collinear magnetic orders are tried wherever a moment survives, and the relaxation keeps the starting symmetry unless such an order lowers it. All this is at 0 K, for perfectly ordered crystals, without zero-point energy, spin–orbit coupling or a Hubbard U. VASP gives the energies, forces and stresses, and our own optimiser moves the atoms and the cell, with the stress corrected for the finite cutoff."}, "values": {"volume_Å3_per_atom": 11.56, "density_g_per_cm3": 10.33, "formation_energy_eV_per_atom": -2.103, "band_gap_eV": 0.0, "magnetic_order": "none"}, "structure": {"cell": {"a": 5.642, "b": 4.963, "c": 5.742, "beta": 120.39}, "sites": [["W", "4e", 0.2304, 0.0065, 0.216], ["O", "4e", 0.113, 0.7206, 0.3786], ["O", "4e", 0.3912, 0.1986, 0.5926]], "relaxed_in": "rVV10", "starting_structure": "a guess that was made from an entry of the Crystallography Open Database, and that a learned potential may have relaxed", "before_relaxation": {"space_group": "P2_1/c", "cell": {"a": 5.564, "b": 4.899, "c": 5.664, "beta": 120.44}, "sites": [["W", "4e", 0.2309, 0.0088, 0.2162], ["O", "4e", 0.1138, 0.7212, 0.3793], ["O", "4e", 0.3901, 0.1981, 0.5916]]}}, "notes_on_the_results": {"notes": ["Relaxed WO₂: space group P2_1/c, 12 atoms in the primitive cell, 11.56 Å³ per atom, 10.33 g/cm³", "Neighbours: W has 6 O at 1.99 to 2.10 Å and 1 W at 2.53 Å [WO₆ octahedron, angles 83 to 103°]. O1 has 3 W (1 at 1.99, 1 at 2.03 and 1 at 2.04 Å). O2 has 3 W (1 at 2.03 and 2 at 2.10 Å).", "Formation energy: −2.103 eV per atom, from bcc W (space group Im-3m) and O₂ molecules.", "Magnetism: no moments. No lower state came from starting with parallel or opposed spins.", "Band gap (rVV10): none, so it is a metal. Its electrons could fill whole bands, but these overlap the next by at least 0.85 eV. The density of states at the Fermi level, averaged over about 0.1 eV, is 0.16 per eV per atom."]}, "run_times": {"this_calculation": ["The learned potential PET-MAD, first guess at the structure, which DFT may not use (12 atoms): 10 s on 4 vCPUs (Intel Xeon).", "VASP, rVV10 single point, 9 runs (12 atoms): from 71 s (32 k-points, spin-polarised, light settings) to 4.7 min (90 k-points, light settings) on 16 vCPUs (AMD EPYC), summing to 22 min.", "VASP, rVV10 single point, 2 runs (24 atoms, 48 k-points, spin-polarised, light settings): 1.9 to 7.6 min each on 32 vCPUs.", "The learned potential PET-OMat, finite-difference Hessian to precondition DFT's relaxation (12 atoms): 10 s on 4 vCPUs (Intel Xeon).", "VASP, rVV10 relaxation (12 atoms, 126 k-points, 7 steps): 6.0 min on 16 vCPUs (AMD EPYC).", "VASP, rVV10 single point with band energies (12 atoms, 320 k-points, bands at 266 k-points): 8.7 min on 16 vCPUs (AMD EPYC).", "Together these used 15 vCPU-hours."]}}